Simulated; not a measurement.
{"series": "The ions of TiH₄₋ₙ(NHMe)ₙ, in the gas", "what_changes": "the number of H ligands that NHMe replaces, n", "about": "These values are gathered from the members' own records, and the series may have further members that aren't given here. A pair of members is compared in the methods that have both. The methods disagree on it if two put it in opposite orders, each by more than any stated margin, and it's otherwise too close to tell if one is within that margin. Signs are counted likewise. A percentage is null where the mean size is within the margin. Agreement between methods doesn't show that they're right.", "quantities": [{"quantity": "the vertical ionisation energy, in eV", "methods_and_checks": ["Single points in PySCF, in a triple-zeta basis with diffuse functions (quadruple zeta for CCSD(T)), on ωB97X-D3(BJ) structures, with a shared spin–orbit shift and, unless the value is vertical, zero-point energy. A member may never have been made. The check that follows covers only the members that are marked as within it. On 24 measured vertical ionisation energies of transition metals' compounds (d⁰ and d¹⁰ halides and oxides, metallocenes and two carbonyls), ωB97M-V is off by a mean of 0.22 eV (2.3%), which passes the limit of 5% that was set beforehand, as do its trends."], "members": [{"member": "TiH4", "note": "In the reference determinant of B2GP-PLYP-D3(BJ), TiH4⁺ at the neutral's structure is a mixture of spins (⟨S²⟩ is 1.11, against 0.75 for a pure doublet), which makes B2GP-PLYP-D3(BJ) less sure.", "ωB97M-V": 11.29, "PBE0-D3(BJ)": 11.07, "r²SCAN-D4": 11.02, "B2GP-PLYP-D3(BJ)": 11.49, "CCSD(T)": 11.23}, {"member": "TiH(NHMe)3", "ωB97M-V": 8.68, "PBE0-D3(BJ)": 8.32, "r²SCAN-D4": 8.02, "B2GP-PLYP-D3(BJ)": 8.65, "CCSD(T)": 8.74}, {"member": "Ti(NHMe)4", "ωB97M-V": 8.02, "PBE0-D3(BJ)": 7.64, "r²SCAN-D4": 7.35, "B2GP-PLYP-D3(BJ)": 7.94}], "agreement": {"margin": 0.05, "all methods": {"on_each_member's_sign": {"agree": 3, "disagree": 0}, "on_each_pair's_order": {"agree": 3, "disagree": 0}}, "PBE0-D3(BJ) against ωB97M-V": {"on_each_member's_sign": {"agree": 3, "disagree": 0}, "on_each_pair's_order": {"agree": 3, "disagree": 0}, "mean_difference": -0.32, "mean_absolute_difference_as_percent_of_the_mean_size": 3.4, "mean_absolute_difference_in_changes_between_members_as_percent_of_their_mean_size": 4.9}, "r²SCAN-D4 against ωB97M-V": {"on_each_member's_sign": {"agree": 3, "disagree": 0}, "on_each_pair's_order": {"agree": 3, "disagree": 0}, "mean_difference": -0.533, "mean_absolute_difference_as_percent_of_the_mean_size": 5.7, "mean_absolute_difference_in_changes_between_members_as_percent_of_their_mean_size": 12.2}, "B2GP-PLYP-D3(BJ) against ωB97M-V": {"on_each_member's_sign": {"agree": 3, "disagree": 0}, "on_each_pair's_order": {"agree": 3, "disagree": 0}, "mean_difference": 0.03, "mean_absolute_difference_as_percent_of_the_mean_size": 1.1, "mean_absolute_difference_in_changes_between_members_as_percent_of_their_mean_size": 8.6}, "CCSD(T) against ωB97M-V": {"on_each_member's_sign": {"agree": 2, "disagree": 0}, "on_each_pair's_order": {"agree": 1, "disagree": 0}, "mean_difference": 0.0, "mean_absolute_difference_as_percent_of_the_mean_size": 0.6, "mean_absolute_difference_in_changes_between_members_as_percent_of_their_mean_size": 4.6}}}, {"quantity": "the adiabatic ionisation energy, in eV", "methods_and_checks": ["Single points in PySCF, in a triple-zeta basis with diffuse functions (quadruple zeta for CCSD(T)), on ωB97X-D3(BJ) structures, with a shared spin–orbit shift and, unless the value is vertical, zero-point energy. A member may never have been made. Each ion has the lowest form that any start reached. Other isomers weren't searched for, and may lie lower. The check that follows covers only the members that are marked as within it. On 23 measured adiabatic ionisation energies of transition metals' compounds (small oxides, carbonyls, Cp compounds and three monofluorides), ωB97M-V is off by a mean of 0.22 eV (2.9%), which passes the limit of 5% that was set beforehand, as do its trends."], "members": [{"member": "TiH4", "note": "TiH4⁺ has 2 new H–H contacts at a bonding distance (0.81 Å). So this value isn't comparable with an intact ion's. ωB97M-V is 0.39 eV from CCSD(T) for this value, so the main value is unsure. In ωB97M-V, TiH4⁺ is a mixture of spins (⟨S²⟩ is 1.00, against 0.75 for a pure doublet), and no energy is corrected for that. Its own record has more doubts.", "ωB97M-V": 7.27, "PBE0-D3(BJ)": 7.21, "r²SCAN-D4": 7.54, "B2GP-PLYP-D3(BJ)": 7.34, "CCSD(T)": 7.67}, {"member": "TiH(NHMe)3", "note": "TiH(NHMe)3⁺ has 1 stretched or broken Ti–H bond (2.68 Å) and 1 new N–H contact at a bonding distance (1.02 Å). So this value isn't comparable with an intact ion's.", "ωB97M-V": 6.19, "PBE0-D3(BJ)": 6.17, "r²SCAN-D4": 6.44, "B2GP-PLYP-D3(BJ)": 6.38, "CCSD(T)": 6.5}, {"member": "Ti(NHMe)4", "ωB97M-V": 7.24, "PBE0-D3(BJ)": 7.02, "r²SCAN-D4": 6.88, "B2GP-PLYP-D3(BJ)": 7.13}], "agreement": {"margin": 0.05, "all methods": {"on_each_member's_sign": {"agree": 3, "disagree": 0}, "on_each_pair's_order": {"agree": 2, "disagree": 0, "too_close_to_tell": 1}}, "PBE0-D3(BJ) against ωB97M-V": {"on_each_member's_sign": {"agree": 3, "disagree": 0}, "on_each_pair's_order": {"agree": 2, "disagree": 0, "too_close_to_tell": 1}, "mean_difference": -0.1, "mean_absolute_difference_as_percent_of_the_mean_size": 1.4, "mean_absolute_difference_in_changes_between_members_as_percent_of_their_mean_size": 18.5}, "r²SCAN-D4 against ωB97M-V": {"on_each_member's_sign": {"agree": 3, "disagree": 0}, "on_each_pair's_order": {"agree": 2, "disagree": 0, "too_close_to_tell": 1}, "mean_difference": 0.0533, "mean_absolute_difference_as_percent_of_the_mean_size": 4.3, "mean_absolute_difference_in_changes_between_members_as_percent_of_their_mean_size": 58.3}, "B2GP-PLYP-D3(BJ) against ωB97M-V": {"on_each_member's_sign": {"agree": 3, "disagree": 0}, "on_each_pair's_order": {"agree": 2, "disagree": 0, "too_close_to_tell": 1}, "mean_difference": 0.05, "mean_absolute_difference_as_percent_of_the_mean_size": 1.8, "mean_absolute_difference_in_changes_between_members_as_percent_of_their_mean_size": 27.8}, "CCSD(T) against ωB97M-V": {"on_each_member's_sign": {"agree": 2, "disagree": 0}, "on_each_pair's_order": {"agree": 1, "disagree": 0}, "mean_difference": 0.355, "mean_absolute_difference_as_percent_of_the_mean_size": 5.3, "mean_absolute_difference_in_changes_between_members_as_percent_of_their_mean_size": 8.3}}}, {"quantity": "the adiabatic electron affinity, in eV", "methods_and_checks": ["Single points in PySCF, in a triple-zeta basis with diffuse functions (quadruple zeta for CCSD(T)), on ωB97X-D3(BJ) structures, with a shared spin–orbit shift and, unless the value is vertical, zero-point energy. A member may never have been made. Each ion has the lowest form that any start reached. Other isomers weren't searched for, and may lie lower. The check that follows covers only the members that are marked as within it. On 36 measured adiabatic electron affinities of transition metals' compounds (mostly oxides and carbonyls, with only two halides), ωB97M-V is off by a mean of 0.20 eV (9.8%), which passes the limit of 12% that was set beforehand, as do its trends."], "members": [{"member": "TiH4", "note": "It's within the check.", "ωB97M-V": 1.79, "PBE0-D3(BJ)": 1.72, "r²SCAN-D4": 1.55, "B2GP-PLYP-D3(BJ)": 1.63, "CCSD(T)": 1.69}, {"member": "TiH(NHMe)3", "ωB97M-V": 0.47, "PBE0-D3(BJ)": 0.31, "r²SCAN-D4": 0.09, "B2GP-PLYP-D3(BJ)": 0.14, "CCSD(T)": 0.21}, {"member": "Ti(NHMe)4", "ωB97M-V": 0.33, "PBE0-D3(BJ)": 0.16, "r²SCAN-D4": 0.01, "B2GP-PLYP-D3(BJ)": -0.01}], "agreement": {"margin": 0.05, "all methods": {"on_each_member's_sign": {"agree": 2, "disagree": 0, "too_close_to_tell": 1}, "on_each_pair's_order": {"agree": 3, "disagree": 0}}, "PBE0-D3(BJ) against ωB97M-V": {"on_each_member's_sign": {"agree": 3, "disagree": 0}, "on_each_pair's_order": {"agree": 3, "disagree": 0}, "mean_difference": -0.133, "mean_absolute_difference_as_percent_of_the_mean_size": 15.4, "mean_absolute_difference_in_changes_between_members_as_percent_of_their_mean_size": 6.8}, "r²SCAN-D4 against ωB97M-V": {"on_each_member's_sign": {"agree": 2, "disagree": 0, "too_close_to_tell": 1}, "on_each_pair's_order": {"agree": 3, "disagree": 0}, "mean_difference": -0.313, "mean_absolute_difference_as_percent_of_the_mean_size": 36.3, "mean_absolute_difference_in_changes_between_members_as_percent_of_their_mean_size": 9.6}, "B2GP-PLYP-D3(BJ) against ωB97M-V": {"on_each_member's_sign": {"agree": 2, "disagree": 0, "too_close_to_tell": 1}, "on_each_pair's_order": {"agree": 3, "disagree": 0}, "mean_difference": -0.277, "mean_absolute_difference_as_percent_of_the_mean_size": 32.0, "mean_absolute_difference_in_changes_between_members_as_percent_of_their_mean_size": 12.3}, "CCSD(T) against ωB97M-V": {"on_each_member's_sign": {"agree": 2, "disagree": 0}, "on_each_pair's_order": {"agree": 1, "disagree": 0}, "mean_difference": -0.18, "mean_absolute_difference_as_percent_of_the_mean_size": 15.9, "mean_absolute_difference_in_changes_between_members_as_percent_of_their_mean_size": 12.1}}}, {"quantity": "the peak of the total cross section for ionisation by electrons, in Å²", "methods_and_checks": ["The binary-encounter-Bethe (BEB) model, on PySCF's Hartree–Fock orbitals with its threshold moved to DFT's ionisation energy, or on G₀W₀'s levels from ωB97X-D3(BJ). Both have core potentials beyond Ne. On 1 measured peak cross section of a transition metal's compound, BEB on Hartree–Fock's levels is off by 0.30 Å² (2.0%), but that is too few to judge."], "members": [{"member": "TiH4", "BEB on Hartree–Fock's levels": 5.97, "BEB on G₀W₀'s levels": 5.9}, {"member": "TiH(NHMe)3", "BEB on Hartree–Fock's levels": 20.2, "BEB on G₀W₀'s levels": 22.3}, {"member": "Ti(NHMe)4", "BEB on Hartree–Fock's levels": 25.0, "BEB on G₀W₀'s levels": 28.5}], "agreement": {"BEB on G₀W₀'s levels against BEB on Hartree–Fock's levels": {"on_each_member's_sign": {"agree": 3, "disagree": 0}, "on_each_pair's_order": {"agree": 3, "disagree": 0}, "mean_difference": 1.84, "mean_absolute_difference_as_percent_of_the_mean_size": 11.1, "mean_absolute_difference_in_changes_between_members_as_percent_of_their_mean_size": 18.8}}}, {"quantity": "the mean static electronic polarisability, in Å³", "methods_and_checks": ["ωB97M-V without its VV10 term, in PySCF, with all electrons in x2c-TZVPPall and diffuse functions. The polarisability is the electronic part alone, from the dipole in small static fields. The check that follows covers only the members that are marked as within it. On 16 measured polarisabilities (of hydrides, halides, three metallocenes and OsO4), ωB97M-V is off by a mean of 0.31 Å³ (3.6%), which passes the limit of 6% that was set beforehand, as do its trends."], "members": [{"member": "TiH4", "ωB97M-V": 6.95}, {"member": "TiH(NHMe)3", "ωB97M-V": 16.4}, {"member": "Ti(NHMe)4", "ωB97M-V": 19.3}]}]}